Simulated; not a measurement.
{"formula": "Sc3RhAg2", "space_group": "Cmmm", "property": "relaxed structure and formation energy", "method": {"name": "r²SCAN", "program": "dft", "known_error": "On alloys and other crystals with few anions or none in our tests, it missed measured formation enthalpies by 0.05 eV per atom and volumes by 1.5% on average. Its competing phases and elements may have used any of our builds. Put on one zero, their energies agreed within 0.13 meV per atom in nine of ten, but about one magnetic run in fifty ended in another state."}, "notes": ["A learned potential took the relaxation's first steps, and DFT finished it. No distortion of lower symmetry was looked for, except any that an order of spins or orbitals brings, so the crystal may be unstable against one.", "The hull is built from a list of measured and predicted phases of these elements, in the same method. Most of those were relaxed by a learned potential and then loosely by DFT, which in a few left the potential's cell as it was.", "In our tests the cohesive energies of 22 transition metals missed by 0.4 eV per atom on average, and a compound carries its elements' errors in proportion.", "The states at the Fermi level are averaged over about 0.1 eV.", "A label such as Sc1 counts that element's sites, in the structure's order.", "The formation energy is relative to hcp Sc (ferromagnetic in r²SCAN, unlike the real metal; the moments lower that metal by about 40 meV per Sc atom), fcc Rh and fcc Ag.", "Our list of phases has no other structure of this formula, so none was compared."], "structure": {"cell": {"a": 4.704, "b": 14.084, "c": 6.798}, "sites": [["Sc", "4k", 0, 0, 0.2385], ["Sc", "8n", 0, 0.3285, 0.2332], ["Rh", "4i", 0, 0.1663, 0], ["Ag", "2b", 0.5, 0, 0], ["Ag", "2c", 0.5, 0, 0.5], ["Ag", "4j", 0, 0.1655, 0.5]], "relaxed_in": "r²SCAN", "before_relaxation": {"source": "a calculated one from the Alexandria database", "space_group": "Cmmm", "cell": {"a": 4.722, "b": 14.101, "c": 6.88}, "sites": [["Sc", "4k", 0, 0, 0.2381], ["Sc", "8n", 0, 0.3284, 0.2323], ["Rh", "4i", 0, 0.1657, 0], ["Ag", "2b", 0.5, 0, 0], ["Ag", "2c", 0.5, 0, 0.5], ["Ag", "4j", 0, 0.1659, 0.5]]}}, "values": {"formation_energy_eV_per_atom": -0.518, "energy_above_hull_meV_per_atom": 16, "cohesive_energy_eV_per_atom": 4.4, "band_gap_eV": 0.0, "states_at_fermi_level_per_eV_per_atom": 0.66, "unenhanced_sommerfeld_coefficient_mJ_per_K2_per_mol_of_atoms": 1.55, "density_g_per_cm3": 6.69, "volume_Å3_per_atom": 18.77, "magnetic_order": "none", "dimensions_of_bonding": 3, "is_polar": false, "nearest_neighbours_Å": {"Sc–Rh": 2.78, "Sc–Ag": 2.86}, "neighbours": {"Sc1": "2 Rh at 2.85 Å, 6 Ag (2 at 2.86, 2 at 2.93 and 2 at 2.95 Å) and 6 Sc (1 at 3.24, 4 at 3.37 and 1 at 3.56 Å)", "Sc2": "3 Rh (1 at 2.78 and 2 at 2.84 Å), 5 Ag at 2.89 to 3.02 Å and 6 Sc at 3.17 to 3.63 Å", "Rh": "8 Sc (2 at 2.78, 4 at 2.84 and 2 at 2.85 Å), 4 Ag (2 at 3.32 and 2 at 3.40 Å) and 2 Rh at 3.33 Å", "Ag1": "8 Sc (4 at 2.86 and 4 at 2.89 Å), 4 Rh at 3.32 Å and 2 Ag at 3.40 Å", "Ag2": "8 Sc (4 at 2.95 and 4 at 3.02 Å) and 6 Ag (4 at 3.31 and 2 at 3.40 Å)", "Ag3": "8 Sc (4 at 2.93 and 4 at 2.97 Å), 4 Ag (2 at 3.31 and 2 at 3.35 Å) and 2 Rh at 3.40 Å"}, "lowest_mixture_of_other_formulas": [{"formula": "ScAg", "space_group": "Pm-3m", "share_of_atoms": 0.556, "formation_energy_eV_per_atom": -0.266, "structure_is_from": "the Materials Project"}, {"formula": "Sc4Rh3Ag", "space_group": "P4/mmm", "share_of_atoms": 0.444, "formation_energy_eV_per_atom": -0.871, "structure_is_from": "Alexandria"}], "energy_above_that_mixture_meV_per_atom": 16}, "notes_on_the_results": {"notes": ["No lower state came from starting with parallel or opposed spins."]}, "run_times": {"relaxation_and_ground_state": ["The learned potential PET-MAD, first guess at the structure, which DFT may not use (12 atoms): 14 s on 4 vCPUs (AMD EPYC).", "r²SCAN single point, 9 runs (12 atoms): from 12 s (144 k-points, light settings) to 32 s (384 k-points) on 4 vCPUs (AMD EPYC), summing to 3.5 min.", "r²SCAN single point, 3 runs (spin-polarised, light settings): from 12 s (12 atoms, 144 k-points) to 22 s (24 atoms, 72 k-points) on 16 vCPUs (AMD EPYC), summing to 50 s.", "r²SCAN relaxation (12 atoms, 162 k-points, 5 steps): 9 s on 16 vCPUs (AMD EPYC).", "r²SCAN single point with band energies (12 atoms, 192 k-points, bands at 190 k-points): 15 s on 16 vCPUs (AMD EPYC).", "Together these used 35 vCPU-minutes."]}}